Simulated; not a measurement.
{"formula": "PaTcPO", "space_group": "P4/nmm", "property": "plasma frequency and Fermi velocity", "method": {"name": "r²SCAN", "program": "The DFT code and BoltzTraP2 26.3.1", "known_error": "In our tests on 28 metals, its plasma frequencies missed the measured ones by 13% in the median and were mostly too high, most of all in the magnets Fe and FeSn, at 1.7 and 2.6 times the measured."}, "notes": ["BoltzTraP2 interpolated the bands from 405 irreducible k-points. The sums over the Fermi surface are at 300 K, without spin–orbit coupling. The plasma frequency is Drude's, unscreened. All electrons are taken to have one mean free path λ, which isn't calculated. Correlations that make electrons heavier are left out.", "In reality an actinide's 5f bands are much changed by spin–orbit coupling and by correlation, which are left out, so these figures are only a rough guide wherever those bands reach the Fermi level.", "These are the figures of the magnetic order that is given, and can change much with that order.", "The remaining notes are on the crystal's structure and ground state.", "Few compounds of Pa have been made, so a missing competing phase is likelier than usual.", "A partly filled 5f shell has several states in r²SCAN, and a calculation can end in one that is up to 0.1 eV per atom above the lowest, with another gap and another ranking of the magnetic orders. In our tests, r²SCAN's volumes for metals with moments on uranium, plutonium or americium ran from 6% too small to 15% too large.", "The ground state's moments on protactinium are the spins alone, without the orbital moments that spin–orbit coupling brings. The real moments on protactinium, and their order, may be quite different, and in many such metals they vanish.", "DFT can miss strong correlation in the 5f bands of protactinium, so the real states at the Fermi level may be quite different.", "r²SCAN can give a metal moments that are too large, or that the real one lacks, and can choose the wrong order."], "values": {"plasma_frequency_eV": 2.09, "rms_fermi_velocity_1e5_m_per_s": 2.58, "resistivity_times_mean_free_path_1e-16_ohm_m2": 31.6, "lowest_plasma_frequency_eV": 0.91, "highest_plasma_frequency_eV": 2.47, "resistivity_times_mean_free_path_along_best_axis_1e-16_ohm_m2": 22.7, "resistivity_times_mean_free_path_along_worst_axis_1e-16_ohm_m2": 148, "spin_polarisation_of_current_percent": -27}, "structure": {"origin_choice": 2, "cell": {"a": 4.027, "c": 7.571}, "sites": [["Pa", "2c", 0.25, 0.25, 0.3326], ["Tc", "2a", 0.75, 0.25, 0], ["P", "2c", 0.25, 0.25, 0.8425], ["O", "2b", 0.75, 0.25, 0.5]], "relaxed_in": "r²SCAN", "starting_structure": "a calculated one from the Alexandria database"}, "ground_state": {"method": "r²SCAN", "program": "dft", "energy_above_hull_meV_per_atom": 10, "magnetic_order": "ferromagnetic"}, "notes_on_the_results": {"notes": ["The plasma frequency is 2.47 eV in the ab plane and 0.91 along c, with a root mean square of 2.09.", "The resistivity times λ is 22.7 × 10⁻¹⁶ Ω m² in the ab plane and 148 along c, with a harmonic mean of 31.6.", "The mean plasma frequency is 1.26 eV for the majority spin and 1.66 eV for the minority spin, which add in squares. In these sums the two spins have 0.10 and 0.28 states per eV and atom, with root-mean-square velocities of 3.07 and 2.39 × 10⁵ m/s. With one relaxation time, the current's spin polarisation is 27%, in favour of the minority spin.", "The remaining notes are on the crystal's structure and ground state.", "Spin–orbit coupling takes the ground state's density of states at the Fermi level from 0.40 to 0.50 per eV per atom."]}, "run_times": {"this_property": ["r²SCAN single point with band energies, 5 runs (8 atoms, 784 k-points, spin-polarised): from 6 s (bands at 72 k-points) to 12 s (bands at 320 k-points) on 16 vCPUs (AMD EPYC), summing to 48 s.", "BoltzTraP2, band interpolation and Boltzmann transport, 3 runs (8 atoms, 15 bands): from 4 s (72 irreducible k-points) to 8 s (405 irreducible k-points) on 4 vCPUs (AMD EPYC), summing to 16 s.", "Together these used 14 vCPU-minutes."]}}